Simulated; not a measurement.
{"formula": "Nd(SeO3)Cl", "space_group": "Pnma", "property": "refractive index and optical absorption", "method": {"name": "r²SCAN by independent particles, moved to HSE06's gap, without excitons, local fields, phonons or spin–orbit coupling", "program": "our DFT code", "known_error": "We have no test with 4f electrons held in the core, and in our tests on 54 other crystals with direct gaps over 1.2 eV, it missed the refractive index measured below the gap by 3% on average."}, "notes": ["The 4f electrons of Nd are held in the core, so every transition from or to them is missing, and the real crystal can absorb light below these onsets.", "The remaining notes are on the crystal's structure and ground state.", "Nd is calculated as trivalent, with its 4f electrons held in the core, so their moment and levels are left out. Its PAW file is pslibrary's, regenerated with an added f projector that was set by agreement with VASP.", "The gap in r²SCAN is usually too narrow, but the 4f levels that are left out, above all Pr's and Tb's, can really lie inside a wide gap, and make the real one narrower still."], "caution": "The crystal's structure or ground state is in some doubt; see the notes after the results.", "values": {"refractive_index_at_long_wavelengths": 1.91, "electronic_permittivity": 3.66, "refractive_index_at_589_nm": 1.95, "refractive_index_at_589_nm_by_polarisation": {"along a": 1.94, "along b": 1.97, "along c": 1.94}, "birefringence_at_long_wavelengths": 0.03, "birefringence_at_589_nm": 0.033, "abbe_number": 38, "onset_of_direct_absorption_at_1_per_μm_eV": 5.77, "onset_above_band_gap_eV": 0.1, "onset_of_direct_absorption_at_10_per_μm_eV": 6.05, "direct_absorption_at_589_nm_per_μm": 0, "efficiency_of_an_ideal_solar_cell_0.5_μm_thick_by_direct_absorption_percent": 0.0}, "structure": {"cell": {"a": 11.212, "b": 5.354, "c": 13.582}, "sites": [["Nd", "4c", 0.0702, 0.25, 0.0999], ["Nd", "4c", 0.4274, 0.25, 0.1448], ["Se", "4c", 0.1539, 0.25, 0.8169], ["Se", "4c", 0.2609, 0.25, 0.5298], ["Cl", "4c", 0.1674, 0.25, 0.2985], ["Cl", "4c", 0.4814, 0.25, 0.9305], ["O", "4c", 0.1581, 0.25, 0.9398], ["O", "4c", 0.4149, 0.25, 0.5277], ["O", "8d", 0.0589, 0.0031, 0.7929], ["O", "8d", 0.2439, 0.0055, 0.6093]], "relaxed_in": "r²SCAN", "starting_structure": "a measured one from the Crystallography Open Database"}, "ground_state": {"method": "r²SCAN", "program": "our DFT code", "energy_above_hull_meV_per_atom": 0, "magnetic_order_without_4f_moments": "none"}, "notes_on_the_results": {"notes": ["Every transition is moved up by 0.95 eV, which makes the least direct gap 5.71 eV, as in HSE06. The band gap in HSE06 is 5.67 eV, and without phonons nothing is absorbed between the two.", "The transition across r²SCAN's least direct gap, at Γ, is weak: its Kane energy 2|p|²/m is 0.16 eV, as a mean over polarisations (0.47 along a, 0.00 along b and 0.00 along c). The first transition at that point whose mean Kane energy is 1 eV or more lies 0.61 eV higher.", "Some polarisation reaches 1 per μm at 5.72 eV, and at 5.86 eV all of them do, a spread of 0.14 eV. By axis, it is first reached at 5.72 eV along a, 5.84 eV along b and 5.86 eV along c.", "Up to 13 eV, the mean ε₂, smoothed by 0.1 eV, has peaks of 5.2 at 7.8 eV and 3.6 at 11.6 eV.", "The onsets share the error of HSE06's gap. In our tests on crystals other than halides to which it gave 4 to 6 eV, HSE06 missed 14 measured band gaps by 0.4 eV on average, nearly always too narrow, and 28 edges of absorption by as much, either way.", "The remaining notes are on the crystal's structure and ground state.", "Learned potentials relaxed some other structures of this formula and put them higher, and DFT didn't calculate them, so one may still be lower."]}, "run_times": {"this_property": ["Our DFT code, HSE06 single point with band energies (48 atoms, 8 k-points, bands at 6 k-points): 7.8 min on 32 vCPUs (AMD EPYC).", "Our DFT code, r²SCAN single point with independent-particle optics (48 atoms, 24 k-points, 12-point k-mesh for the optics, 411 bands, k·p interpolation between the k-points): 98 s on 16 vCPUs (AMD EPYC).", "Our DFT code, r²SCAN single point with independent-particle optics (48 atoms, 24 k-points, 1 k-point for the optics, 139 empty bands): 46 s on 16 vCPUs (AMD EPYC).", "Together these used 4.8 vCPU-hours."]}}